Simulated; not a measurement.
{"material": "amorphous SiO₂/largely crystalline HfO₂ with an oxide layer of 75% U and 25% Yb", "family": "dipole layers between amorphous silica and largely crystalline hafnia", "design": {"dopant": "U", "codopant": "Yb", "share": 25}, "added_cations_1e14_per_cm2": {"U": 5.44, "Yb": 1.81}, "method": "Learned potentials made this structure. NEP89 quenched the two films, and PET-MAD relaxed them, and then, with every mass set to 25 u, melted the middle of the stack at 5000 K, held it at 3200 K for 4.5 ps, cooled it to 1400 K in 9 ps and then to 100 K, and relaxed it. r²SCAN in VASP at 420 eV (PAW, Γ point, dipole correction) then relaxed it for up to 12 steps, towards 0.12 eV/Å. Atoms tagged 0 stayed where the potentials put them, and those tagged 2 moved as one body. A threshold shift is the vacuum step of a blank, which is the same stack with a layer of HfO₂, less this stack's. The learned potential is poor for open 4f shells, so it melted Lu in place of Yb, and only the DFT relaxation tells the two apart. There Yb is trivalent, with its 4f electrons held in the core, so their levels are left out of the gap. Our DFT code has no PAW file of Eu, Gd or Yb with 4f in the core, so VASP calculated these cells. The undoped ones are our DFT code's.", "check_against_measurements": "This method missed its check: for six elements, differences between mean shifts were 0.32 V off, where 0.25 was allowed and predicting no change gives 0.44. That supports a large change's direction, and not its size. The other quantities are unchecked. No measured shift was compared for U. No measured shift was compared for Yb.", "limits": "There is no silicon channel, gate metal or fixed charge, and the layer was put at the interface by hand. The potentials have no explicit long-range electrostatics. PET-MAD's energies favour large dipoles more than r²SCAN's do, so it probably exaggerates differences between layers. The slab's free faces can set its gap. The melt's height is fixed by an assumed volume for each oxide, which the added thickness mostly repeats.", "note": "This is one small glass. Its step scatters from glass to glass by 0.6 to 1.2 V, depending on the layer, so only the mean of many is a prediction. A state's shares are of its weight inside VASP's PAW spheres, and another division would give other shares.", "zero_of_the_shifts": "The blank only adds HfO₂ to HfO₂, which should shift nothing, yet its vacuum step lies 0.26 ± 0.05 V from that of the stack with no layer, for an unknown cause. So the zero of these shifts is unsure by about that much, and those from the blank were mostly more negative than the measured ones. This layer's mean shift is negative from the blank and positive from the stack with no layer, so the calculation doesn't show which way it moves a threshold.", "threshold_shift_of_all_cells_V": {"mean": -0.079, "standard_error": 0.065, "cells": 127, "mean_from_the_stack_with_no_layer": 0.186}, "r2SCAN": {"vacuum_step_hafnia_less_silica_eV": -2.598, "slab_gap_eV": 1.4, "highest_filled_state_shares": {"O": 0.86, "Si": 0.0, "Hf": 0.0, "U": 0.08, "Yb": 0.05}, "lowest_empty_state_shares": {"O": 0.06, "Si": 0.0, "Hf": 0.01, "U": 0.93, "Yb": 0.0}, "threshold_shift_V": 1.322, "largest_force_left_eV_per_angstrom": 1.331, "dopants": {"U": {"effective_coordination_number": 4.49, "oxygen_bond_angstrom": 2.009, "share_of_its_oxygens_on_Si": 0.18, "share_of_its_oxygens_on_Hf": 0.54}, "Yb": {"effective_coordination_number": 5.57, "oxygen_bond_angstrom": 2.211, "share_of_its_oxygens_on_Si": 0.33, "share_of_its_oxygens_on_Hf": 0.42}}, "Si_O_Si_bridges": 44, "oxygens_on_one_Si": 8, "O_O_bonds": 0}, "structure_from_the_learned_potentials": {"cell_angstrom": [10.5, 10.5, 30.0], "elements": "O O O O O O Si O Si Si Si O O O O O Si Si Si O O O O O O Si Si Si O O O Si O O O O Si O O O O Si O O O O Si Si O O Si Si O O Si O O O O O Si Si Si Si O O O Si O O O Si O O Hf O O Hf Hf Hf O O O Hf O O O O Hf O O O Hf O O Hf O O O O Hf O Hf O O Hf O O O O O O Hf Hf Hf O Hf Hf O O O Hf Hf O Hf O O O Hf O Hf O O O O O O O O Hf Hf O O Hf O U O O Yb O U O O U O O O O O O U O O O O O U O U O O Yb O", "tags": "01000110010010111010110110011101111010000110111101110000110000011010101022221112112112212212212122211122122221112211111112221112121121212122221111111111111111111111111111111", "positions_angstrom": [[2.609, 7.785, 8.141], [5.833, 4.774, 12.233], [5.663, 5.964, 8.358], [4.306, 8.141, 6.192], [8.296, 1.01, 6.029], [7.804, 7.001, 12.259], [0.69, 8.86, 14.23], [8.242, 5.737, 7.353], [5.286, 4.387, 8.291], [10.018, 4.63, 11.333], [10.488, 8.053, 6.306], [6.395, 3.799, 7.282], [3.107, 0.511, 12.571], [2.153, 3.563, 5.572], [5.258, 3.85, 9.798], [1.238, 9.631, 9.401], [2.082, 5.601, 10.741], [8.825, 5.439, 5.866], [1.295, 8.068, 9.003], [3.838, 4.085, 7.629], [4.413, 0.938, 10.064], [3.607, 5.502, 11.255], [0.274, 1.742, 5.862], [7.505, 2.297, 11.639], [5.228, 8.12, 12.502], [6.728, 1.001, 6.359], [0.624, 3.317, 6.107], [3.069, 0.285, 14.202], [7.581, 7.185, 9.601], [10.028, 0.514, 10.753], [6.477, 1.127, 7.987], [5.621, 0.316, 9.133], [1.023, 5.078, 11.877], [6.82, 0.002, 10.182], [1.368, 7.109, 19.505], [6.797, 8.0, 7.376], [0.927, 3.326, 9.183], [1.538, 8.068, 5.788], [9.853, 0.628, 8.057], [2.889, 5.972, 6.117], [6.051, 10.086, 5.935], [9.552, 9.887, 11.821], [1.361, 1.768, 9.279], [4.785, 4.361, 5.212], [0.022, 9.81, 13.106], [2.013, 4.439, 9.613], [4.252, 1.246, 11.675], [0.35, 0.488, 9.358], [9.567, 6.902, 5.568], [10.178, 3.466, 10.221], [7.063, 0.772, 11.608], [8.559, 7.178, 10.87], [9.976, 4.324, 5.537], [4.895, 9.647, 8.257], [7.15, 6.618, 8.17], [6.222, 2.207, 5.375], [3.404, 6.855, 17.714], [1.54, 7.053, 10.255], [7.487, 4.775, 5.103], [0.604, 3.731, 7.661], [3.409, 4.463, 6.095], [5.507, 8.925, 6.938], [6.265, 3.812, 5.662], [4.67, 4.239, 11.268], [5.621, 0.718, 12.371], [0.049, 7.833, 7.958], [8.903, 1.786, 18.957], [2.859, 7.511, 6.557], [9.479, 5.9, 10.522], [9.984, 9.557, 5.957], [6.551, 9.861, 16.999], [9.77, 0.587, 6.45], [8.8, 3.452, 22.883], [1.807, 8.703, 22.89], [7.05, 10.117, 23.368], [3.55, 1.057, 24.897], [0.046, 4.589, 21.13], [7.239, 5.779, 19.451], [3.436, 0.608, 19.244], [5.302, 2.204, 24.471], [2.028, 2.026, 18.917], [2.098, 9.598, 18.964], [3.556, 8.748, 24.848], [0.016, 5.532, 19.238], [1.9, 4.612, 19.358], [1.803, 5.982, 23.08], [7.053, 6.308, 24.892], [8.718, 4.354, 19.201], [7.052, 4.867, 23.366], [1.803, 3.454, 22.885], [7.9, 3.952, 16.585], [5.305, 3.45, 22.884], [3.551, 10.116, 23.371], [4.566, 10.423, 14.8], [8.802, 8.701, 22.886], [3.472, 5.836, 19.449], [0.053, 6.308, 24.894], [5.3, 0.73, 23.082], [7.052, 1.058, 24.892], [6.667, 7.442, 20.42], [3.298, 5.729, 15.963], [0.131, 4.547, 17.483], [8.801, 2.205, 24.468], [3.553, 3.499, 24.842], [3.72, 7.437, 20.637], [1.804, 7.452, 24.472], [1.802, 0.731, 23.082], [0.051, 1.059, 24.895], [3.554, 6.306, 24.893], [4.563, 6.726, 14.891], [3.832, 2.1, 20.649], [3.602, 4.608, 21.269], [0.052, 10.118, 23.37], [3.552, 4.867, 23.366], [8.674, 8.555, 20.775], [8.133, 1.206, 16.248], [5.37, 3.42, 20.81], [2.443, 2.298, 16.833], [7.068, 4.657, 21.263], [6.911, 5.526, 14.431], [5.281, 10.092, 19.327], [5.303, 7.454, 24.468], [1.802, 2.204, 24.47], [0.051, 8.749, 24.846], [5.274, 8.775, 20.826], [3.454, 9.932, 21.228], [0.02, 9.355, 21.156], [8.802, 0.728, 23.08], [1.827, 3.096, 20.706], [5.3, 8.702, 22.883], [1.872, 8.636, 20.731], [7.092, 9.855, 21.262], [5.303, 5.979, 23.078], [1.501, 6.564, 16.012], [7.05, 8.75, 24.842], [6.182, 1.886, 18.069], [7.052, 3.501, 24.844], [10.425, 8.865, 15.697], [0.049, 3.5, 24.841], [0.052, 4.868, 23.367], [8.803, 7.454, 24.471], [8.803, 5.98, 23.08], [9.05, 6.729, 20.144], [8.936, 3.02, 20.758], [6.991, 2.116, 20.667], [9.382, 2.97, 16.906], [0.759, 7.366, 13.611], [6.245, 2.284, 14.611], [7.334, 3.648, 13.223], [10.302, 3.614, 14.993], [0.407, 5.424, 14.422], [9.261, 4.376, 12.703], [3.428, 3.989, 16.878], [6.065, 6.88, 13.48], [0.147, 2.06, 21.007], [2.256, 4.815, 14.347], [9.302, 6.25, 15.144], [3.814, 0.955, 17.327], [7.308, 6.744, 17.646], [2.164, 9.466, 14.584], [7.238, 0.606, 18.927], [8.106, 10.317, 12.423], [7.464, 8.349, 15.026], [9.482, 8.509, 10.965], [9.938, 7.299, 17.756], [2.533, 1.59, 14.962], [6.231, 0.736, 15.694], [0.395, 1.811, 16.888], [8.544, 7.844, 16.475], [4.028, 2.855, 11.829], [8.464, 9.497, 18.985], [1.47, 8.105, 17.432], [5.325, 4.897, 19.301]]}, "structure_after_r2SCAN": {"cell_angstrom": [10.5, 10.5, 30.0], "elements": "O O O O O O Si O Si Si Si O O O O O Si Si Si O O O O O O Si Si Si O O O Si O O O O Si O O O O Si O O O O Si Si O O Si Si O O Si O O O O O Si Si Si Si O O O Si O O O Si O O Hf O O Hf Hf Hf O O O Hf O O O O Hf O O O Hf O O Hf O O O O Hf O Hf O O Hf O O O O O O Hf Hf Hf O Hf Hf O O O Hf Hf O Hf O O O Hf O Hf O O O O O O O O Hf Hf O O Hf O U O O Yb O U O O U O O O O O O U O O O O O U O U O O Yb O", "tags": "01000110010010111010110110011101111010000110111101110000110000011010101022221112112112212212212122211122122221112211111112221112121121212122221111111111111111111111111111111", "positions_angstrom": [[2.609, 7.785, 8.141], [5.868, 4.736, 12.277], [5.663, 5.964, 8.358], [4.306, 8.141, 6.192], [8.296, 1.01, 6.029], [7.771, 6.967, 12.271], [0.617, 8.677, 14.116], [8.242, 5.737, 7.353], [5.286, 4.387, 8.291], [10.091, 4.651, 11.329], [10.488, 8.053, 6.306], [6.395, 3.799, 7.282], [2.98, 0.525, 12.424], [2.153, 3.563, 5.572], [5.299, 3.847, 9.805], [1.221, 9.626, 9.407], [2.117, 5.596, 10.739], [8.825, 5.439, 5.866], [1.294, 8.063, 9.005], [3.838, 4.085, 7.629], [4.39, 0.977, 10.015], [3.652, 5.506, 11.232], [0.274, 1.742, 5.862], [7.519, 2.246, 11.778], [5.137, 7.999, 12.608], [6.728, 1.001, 6.359], [0.624, 3.317, 6.107], [2.903, 0.075, 13.991], [7.565, 7.148, 9.616], [9.999, 0.5, 10.759], [6.477, 1.127, 7.987], [5.61, 0.326, 9.12], [1.09, 5.047, 11.896], [6.785, 0.023, 10.198], [1.528, 6.866, 19.395], [6.797, 8.0, 7.376], [0.937, 3.327, 9.18], [1.538, 8.068, 5.788], [9.853, 0.628, 8.057], [2.889, 5.972, 6.117], [6.051, 10.086, 5.935], [9.492, 9.867, 11.802], [1.352, 1.762, 9.3], [4.785, 4.361, 5.212], [-0.046, 9.728, 13.092], [2.032, 4.44, 9.602], [4.194, 1.271, 11.615], [0.335, 0.484, 9.365], [9.567, 6.902, 5.568], [10.192, 3.478, 10.225], [7.012, 0.746, 11.645], [8.542, 7.155, 10.878], [9.976, 4.324, 5.537], [4.895, 9.647, 8.257], [7.15, 6.618, 8.17], [6.222, 2.207, 5.375], [3.39, 6.447, 17.505], [1.552, 7.046, 10.261], [7.487, 4.775, 5.103], [0.604, 3.731, 7.661], [3.409, 4.463, 6.095], [5.507, 8.925, 6.938], [6.265, 3.812, 5.662], [4.71, 4.242, 11.27], [5.538, 0.729, 12.349], [0.049, 7.833, 7.958], [8.854, 1.518, 19.026], [2.859, 7.511, 6.557], [9.499, 5.908, 10.552], [9.984, 9.557, 5.957], [6.072, 9.818, 16.9], [9.77, 0.587, 6.45], [8.887, 3.179, 22.737], [1.894, 8.43, 22.744], [7.138, 9.844, 23.222], [3.638, 0.784, 24.751], [0.177, 4.364, 21.047], [7.314, 5.445, 19.23], [3.613, 0.512, 19.182], [5.389, 1.931, 24.325], [2.047, 1.713, 18.824], [2.336, 9.37, 18.821], [3.643, 8.475, 24.702], [0.124, 5.38, 19.116], [1.923, 4.329, 19.158], [1.891, 5.708, 22.934], [7.14, 6.035, 24.747], [8.969, 4.082, 19.186], [7.139, 4.594, 23.221], [1.89, 3.18, 22.74], [7.422, 4.109, 17.337], [5.393, 3.177, 22.738], [3.639, 9.843, 23.226], [4.426, 10.373, 14.582], [8.889, 8.428, 22.741], [3.501, 5.571, 19.339], [0.141, 6.034, 24.749], [5.388, 0.457, 22.937], [7.14, 0.785, 24.747], [6.757, 7.124, 20.293], [3.095, 5.316, 15.813], [-0.04, 4.617, 17.22], [8.889, 1.932, 24.322], [3.641, 3.226, 24.696], [3.801, 7.182, 20.485], [1.892, 7.179, 24.327], [1.89, 0.458, 22.936], [0.139, 0.786, 24.749], [3.642, 6.033, 24.747], [4.299, 6.09, 14.555], [3.704, 1.859, 20.749], [3.654, 4.364, 21.106], [0.14, 9.845, 23.225], [3.64, 4.594, 23.221], [8.75, 8.304, 20.58], [7.542, 1.318, 16.934], [5.39, 3.121, 20.606], [2.206, 2.016, 16.764], [7.133, 4.345, 21.068], [6.932, 5.451, 14.51], [5.38, 9.787, 19.245], [5.39, 7.18, 24.323], [1.89, 1.931, 24.325], [0.139, 8.476, 24.7], [5.371, 8.428, 20.701], [3.58, 9.678, 21.104], [0.099, 9.065, 20.966], [8.89, 0.455, 22.934], [1.867, 2.866, 20.608], [5.388, 8.428, 22.738], [1.997, 8.439, 20.572], [7.176, 9.6, 21.11], [5.39, 5.706, 22.932], [1.436, 6.413, 15.825], [7.137, 8.477, 24.697], [5.563, 1.805, 18.871], [7.14, 3.228, 24.699], [10.536, 8.837, 15.676], [0.137, 3.227, 24.696], [0.14, 4.595, 23.222], [8.89, 7.18, 24.326], [8.891, 5.707, 22.935], [9.129, 6.467, 20.012], [9.05, 2.767, 20.738], [7.119, 1.799, 20.788], [8.989, 3.051, 17.056], [0.441, 7.161, 13.591], [6.115, 2.301, 14.747], [7.414, 3.604, 13.333], [9.028, 3.608, 15.01], [0.028, 5.276, 14.554], [9.301, 4.406, 12.7], [3.338, 3.569, 16.687], [6.09, 6.8, 13.543], [0.227, 1.797, 20.93], [1.636, 4.201, 14.597], [9.146, 6.33, 15.328], [3.787, 0.809, 17.169], [7.446, 6.797, 17.676], [2.19, 9.117, 14.23], [7.14, 0.492, 19.051], [8.047, 10.257, 12.424], [7.481, 8.397, 15.186], [9.435, 8.498, 10.95], [10.105, 7.319, 17.77], [2.206, 1.168, 14.957], [5.797, 0.775, 15.799], [0.092, 1.982, 16.794], [8.639, 7.98, 16.603], [3.999, 2.878, 11.814], [8.368, 9.322, 18.811], [1.641, 7.915, 17.29], [5.353, 4.714, 19.204]]}, "run_times": ["melt and quench of 2 cells with the learned potential PET-MAD, 64 runs (173 atoms): 2,969 to 5,810 s each on 4 vCPUs (AMD EPYC, Intel Xeon).", "r²SCAN relaxation in VASP, 127 runs (173 atoms): 1,730 to 6,597 s each on 16 vCPUs (AMD EPYC, Intel Xeon).", "HSE06 single point in VASP, 4 runs (173 atoms): 1,782 to 3,195 s each on 16 vCPUs (AMD EPYC, Intel Xeon).", "r²SCAN relaxation in VASP, with no result as it passed its time limit: 24,004 s on 16 vCPUs (Intel Xeon)."]}